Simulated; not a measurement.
{"formula": "Co8Ir", "space_group": "I4/mmm", "property": "Raman spectrum", "method": {"name": "harmonic modes at Γ, from force constants by displacements in r²SCAN", "program": "The DFT code, with our own scripts for the modes and their symmetries", "known_error": "In our tests on 8 metals, half of 23 measured Raman lines were met within 2.1%, but three were 13 to 15% off."}, "notes": ["The lines' areas aren't calculated.", "Scattering by magnons is left out.", "The k-points can move a metal's low modes far: in our tests a denser mesh raised one by half in one metal, and made a large imaginary one real in another.", "The values leave out spin–orbit coupling.", "The remaining notes are on the crystal's structure and ground state.", "r²SCAN puts the magnetic metals Cr, Fe and Co too low in energy beside many of their compounds, so one that has been made can seem unstable, most of all where that element is among its competing phases.", "The magnetic orders were compared without spin–orbit coupling, which is strong on Ir, and can change which is lowest.", "r²SCAN can give a metal moments that are too large, or that the real one lacks, and can choose the wrong order."], "caution": "Some of these results are doubtful; see the notes after them.", "values": {"lines_allowed_by_symmetry": 8, "strongest_line_cm-1": null, "strongest_line_percent_of_area": null, "strongest_line_efficiency_1e-9_per_cm_per_sr": null, "total_efficiency_1e-9_per_cm_per_sr": null, "lines": [{"frequency_cm-1": 188, "symmetry": "Eg", "kinetic_energy_and_motion": "Co 100%"}, {"frequency_cm-1": 193, "symmetry": "B1g", "kinetic_energy_and_motion": "Co 100%"}, {"frequency_cm-1": 199, "symmetry": "B2g", "kinetic_energy_and_motion": "Co 100%"}, {"frequency_cm-1": 240, "symmetry": "B2g", "kinetic_energy_and_motion": "Co 100%"}, {"frequency_cm-1": 250, "symmetry": "Eg", "kinetic_energy_and_motion": "Co 100%"}, {"frequency_cm-1": 264, "symmetry": "B1g", "kinetic_energy_and_motion": "Co 100%"}, {"frequency_cm-1": 266, "symmetry": "A1g", "kinetic_energy_and_motion": "Co 100%"}, {"frequency_cm-1": 279, "symmetry": "A1g", "kinetic_energy_and_motion": "Co 100%"}], "optical_modes_by_where_symmetry_allows_them": {"Raman": "2A1g + 2B1g + 2B2g + 2Eg", "infrared": "2A2u + 4Eu", "neither Raman nor infrared": "2A2g + B1u + B2u"}}, "structure": {"cell": {"a": 7.567, "c": 3.575}, "sites": [["Co", "8h", 0.3299, 0.3299, 0], ["Co", "8i", 0.3372, 0, 0], ["Ir", "2a", 0, 0, 0]], "relaxed_in": "r²SCAN", "starting_structure": "a calculated one from the Alexandria database"}, "ground_state": {"method": "r²SCAN", "program": "dft", "energy_above_hull_meV_per_atom": 14, "magnetic_order": "ferromagnetic"}, "notes_on_the_results": {"notes": ["In r²SCAN the crystal has no gap, so any laser would be in resonance.", "A separate calculation of its harmonic spectrum, by frozen waves, found no imaginary mode at its own wavevectors."]}, "run_times": {"this_property": ["r²SCAN finite-difference Γ-point phonons with their ground state (9 atoms, 1,029 k-points, spin-polarised): 13 min on 16 vCPUs (Intel Xeon)."]}}